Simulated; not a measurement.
{"formula": "NaLiHgBr4", "space_group": "Imma", "property": "refractive index and optical absorption", "method": {"name": "r²SCAN+rVV10 by independent particles, moved to HSE06's gap, without excitons, local fields, phonons or spin–orbit coupling", "program": "dft", "known_error": "In our tests on 54 crystals with direct gaps over 1.2 eV, it missed the refractive index measured below the gap by 3% on average, while Abbe numbers were about a quarter too high, and absorption near the edge was often only half the measured."}, "notes": ["The onsets share the error of HSE06's gap. In our tests on 150 semiconductors to which it gave 1 to 4 eV, HSE06 missed the measured gap by 0.3 eV on average, and was up to about 1 eV too narrow in ionic ones.", "The remaining notes are on the crystal's structure and ground state.", "The gap of a halide in r²SCAN+rVV10 is typically 25 to 35% too narrow, by our tests.", "With spin–orbit coupling a gap in r²SCAN+rVV10 is usually too narrow, so it needn't be nearer the real one than the gap without."], "caution": "Some of these results are doubtful; see the notes after them.", "values": {"refractive_index_at_long_wavelengths": 1.93, "electronic_permittivity": 3.72, "refractive_index_at_589_nm": 2.02, "refractive_index_at_589_nm_by_polarisation": {"along a": 2.04, "along b": 1.99, "along c": 2.02}, "birefringence_at_long_wavelengths": 0.038, "birefringence_at_589_nm": 0.051, "abbe_number": 12, "onset_of_direct_absorption_at_1_per_μm_eV": 2.96, "onset_above_band_gap_eV": 0.05, "onset_of_direct_absorption_at_10_per_μm_eV": 3.66, "direct_absorption_at_589_nm_per_μm": 0, "efficiency_of_an_ideal_solar_cell_0.5_μm_thick_by_direct_absorption_percent": 5.0}, "structure": {"cell": {"a": 8.127, "b": 8.217, "c": 11.587}, "sites": [["Na", "4c", 0.25, 0.25, 0.25], ["Li", "4a", 0, 0, 0], ["Hg", "4e", 0, 0.25, 0.6264], ["Br", "8h", 0, 0.0056, 0.234], ["Br", "8i", 0.2301, 0.25, 1.0011]], "relaxed_in": "r²SCAN+rVV10", "starting_structure": "a calculated one from the Alexandria database"}, "ground_state": {"method": "r²SCAN+rVV10", "program": "dft", "energy_above_hull_meV_per_atom": 34, "magnetic_order": "none"}, "notes_on_the_results": {"notes": ["Every transition is moved up by 0.72 eV, which makes the least direct gap 2.91 eV, as in HSE06. That is also its band gap.", "The transition across r²SCAN+rVV10's least direct gap, at Γ, is allowed: its Kane energy 2|p|²/m is 1.57 eV, as a mean over polarisations (4.7 along a, 0.00 along b and 0.00 along c). Another strong transition lies only 0.06 eV higher, and isn't counted.", "The polarisations' onsets lie close together: their spread, from where one reaches 1 per μm to where all do, is 0.06 eV.", "Up to 10 eV, the mean ε₂, smoothed by 0.1 eV, has peaks of 3.6 at 4.4 eV, 1.1 at 6.2 eV and 5.3 at 8.9 eV.", "Sunlight (AM1.5G) offers 2.4 mA/cm² above the band gap of 2.91 eV, of which a film 500 nm thick on a mirror, with no reflection at its front, absorbs 2.1. With only the radiative loss of a perfect absorber with that gap, a film's efficiency would be 5.0%.", "Spin–orbit coupling, which is left out, narrows the least direct gap by 0.15 eV, and may move the onsets by as much."]}, "run_times": {"this_property": ["HSE06 single point with band energies (14 atoms, 3×3×3 k-mesh, bands at 5 k-points): 22 s on 16 vCPUs (Intel Xeon).", "r²SCAN+rVV10 single point with independent-particle optics (14 atoms, 48 k-points, 130 bands, k·p interpolation between the k-points): 93 s on 4 vCPUs (Intel Xeon).", "r²SCAN+rVV10 single point with independent-particle optics (14 atoms, 48 k-points, 1 k-point for the optics, 26 empty bands): 41 s on 4 vCPUs (Intel Xeon).", "Together these used 15 vCPU-minutes."]}}